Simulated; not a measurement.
{"formula": "CuZn15", "space_group": "P-6m2", "property": "Bader charges", "method": {"name": "r²SCAN, with Bader's analysis of the density", "program": "our DFT code", "known_error": "In our tests on over 100 crystals, our DFT code's and VASP's mean charges of an element differed by 0.01 e in the median, and by about 0.3 e at most, in perchlorates, where our DFT code's match a calculation with all the electrons."}, "notes": ["A Bader charge is not an oxidation state: in a salt it's usually smaller, and in an alloy it also counts how the atoms share the space.", "Our own script averages the atoms' charges, and gives any maximum of the density on a bond between two like atoms of a non-metal or metalloid to those atoms.", "Electrons between the atoms, as in an electride, count as an atom's unless the density has a maximum there."], "structure": {"cell": {"a": 5.416, "c": 8.68}, "sites": [["Cu", "1a", 0, 0, 0], ["Zn", "1b", 0, 0, 0.5], ["Zn", "2h", "1/3", "2/3", 0.2515], ["Zn", "3j", 0.4992, 0.5008, 0], ["Zn", "3k", 0.501, 0.499, 0.5], ["Zn", "6n", 0.8349, 0.1651, 0.2459]], "relaxed_in": "r²SCAN", "starting_structure": "a calculated one from the Alexandria database"}, "values": {"mean_charges_e": {"Cu": -0.18, "Zn": 0.01}, "mean_basin_volumes_Å3": {"Cu": 13.5, "Zn": 13.8}}, "ground_state": {"method": "r²SCAN", "program": "our DFT code", "energy_above_hull_meV_per_atom": 6, "magnetic_order": "none"}, "run_times": {"this_property": ["Our DFT code, r²SCAN single point with Bader charges (16 atoms, 1,152 k-points): 34 s on 16 vCPUs (AMD EPYC)."]}}